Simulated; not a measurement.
{"formula": "Li2CeCoF8", "space_group": "Cmmm", "property": "relaxed structure and formation energy", "method": {"name": "r²SCAN+U (U = 1 eV on Ce and 2.3 eV on Co)", "program": "dft", "known_error": "On oxides and halides of Ce and uranium in our tests, it missed measured formation enthalpies by 0.04 eV per atom on average."}, "notes": ["A learned potential took the relaxation's first steps, and DFT finished it. No distortion of lower symmetry was looked for, except any that an order of spins or orbitals brings, so the crystal may be unstable against one.", "The hull is built from a list of measured and predicted phases of these elements, in the same method. Most of those were relaxed by a learned potential and then loosely by DFT, which in a few left the potential's cell as it was.", "The energies of the metals with a U, and of O₂, F₂ and Cl₂, each have a shift that is fitted to measured formation enthalpies.", "In our tests on fluorides of Cr and Co, the method favoured the metal's higher valence by about 0.2 eV per metal atom, which bears on the energy above the hull.", "A label such as F1 counts that element's sites, in the structure's order.", "The formation energy is relative to bcc Li, Ce's fitted energy, Co's fitted energy and F₂'s fitted energy.", "Our list of phases has no other structure of this formula, so none was compared.", "In our tests on five chlorides and bromides, the gap in r²SCAN with a U was up to 1.5 eV too narrow. We have tested no fluoride, whose gap may be several eV too narrow.", "r²SCAN+U can choose the wrong magnetic order, or give one to a crystal that really has none."], "caution": "Some of these results are doubtful; see the notes after them.", "values": {"formation_energy_eV_per_atom": -3.24, "energy_above_hull_meV_per_atom": 81, "band_gap_eV": 0.57, "gap_is_direct": false, "least_direct_gap_eV": 0.6, "density_g_per_cm3": 4.08, "volume_Å3_per_atom": 12.36, "magnetic_order": "ferromagnetic", "kind_of_order_is_decided_in_this_method": false, "net_moment_μB_per_formula_unit": 3.0, "dimensions_of_bonding": 3, "is_polar": false, "nearest_neighbours_Å": {"Li–F": 1.91, "Co–F": 1.96, "Ce–F": 2.1}, "neighbours": {"Li": "6 F (2 at 1.91, 2 at 1.93 and 2 at 2.48 Å) [LiF₆ octahedron, uneven bonds, angles 61 to 102°]", "Ce": "6 F (2 at 2.10 and 4 at 2.21 Å) [CeF₆ octahedron, angles 73 to 107°]", "Co": "6 F (2 at 1.96 and 4 at 2.12 Å) [CoF₆ octahedron, angles 77 to 103°]", "F1": "1 Ce at 2.10 Å and 2 Li at 2.48 Å", "F2": "2 Li at 1.91 Å and 1 Co at 1.96 Å", "F3": "1 Li at 1.93 Å, 1 Co at 2.12 Å and 1 Ce at 2.21 Å"}, "shortest_distances_of_other_pairs_Å": {"Li–Li": 2.59, "Ce–Co": 3.43, "Li–Co": 3.47, "Li–Ce": 3.86}, "lowest_mixture_of_other_formulas": [{"formula": "LiCeF5", "space_group": "I4_1/a", "share_of_atoms": 0.389, "formation_energy_eV_per_atom": -3.771, "structure_is_from": "the Materials Project"}, {"formula": "Li4CeF8", "space_group": "Pnma", "share_of_atoms": 0.361, "formation_energy_eV_per_atom": -3.499, "structure_is_by_analogy": true}, {"formula": "CoF2", "space_group": "P4_2/mnm", "share_of_atoms": 0.25, "formation_energy_eV_per_atom": -2.363, "structure_is_from": "the Materials Project"}], "energy_above_that_mixture_meV_per_atom": 81}, "structure": {"cell": {"a": 6.438, "b": 6.724, "c": 6.855}, "sites": [["Li", "4k", 0, 0, 0.311], ["Ce", "2b", 0.5, 0, 0], ["Co", "2c", 0.5, 0, 0.5], ["F", "4i", 0, 0.1875, 0], ["F", "4j", 0, 0.2086, 0.5], ["F", "8o", 0.2945, 0, 0.259]], "relaxed_in": "r²SCAN+U (U = 1 eV on Ce and 2.3 eV on Co)", "before_relaxation": {"source": "a calculated one from the Alexandria database", "space_group": "Cmmm", "cell": {"a": 6.735, "b": 6.807, "c": 6.79}, "sites": [["Li", "4k", 0, 0, 0.3023], ["Ce", "2b", 0.5, 0, 0], ["Co", "2c", 0.5, 0, 0.5], ["F", "4i", 0, 0.189, 0], ["F", "4j", 0, 0.2106, 0.5], ["F", "8o", 0.2967, 0, 0.2571]]}}, "notes_on_the_results": {"notes": ["Another state ties with parallel spins, which are shown by convention.", "The lowest orders that were compared lie within 1 meV per magnetic atom of each other, so in this method the crystal would order only below about 10 K, if at all, unless other pairs of spins couple more strongly.", "Through its 6 F, Li shares edges with 2 Li, and corners with 4 Ce and 4 Co. Through its 6 F, Ce shares edges with 2 Co, and corners with 8 Li. Through its 6 F, Co shares edges with 2 Ce, and corners with 8 Li.", "The magnetic order is undecided, since the lowest states are too close to rank with confidence.", "Occupations of the f and d shells' natural orbitals, out of 1 for each spin, with U = 1 eV on Ce and 2.3 eV on Co: Ce, 0.13, 0.09, 0.08, 0.03 × 3, 0.00 in both spins; Co, majority 1.00 × 4, 0.99 and minority 1.00, 0.98, 0.10, 0.06, 0.04.", "The electrons with a U may settle in several states, and this is the lowest that a search found in this cell.", "The band gap is indirect, from the zone-boundary point k = (0, 0, 0.5) to the zone-boundary point k = (0, 1, 0). Both edges of the gap belong to the minority spin. The least direct gap within one spin lies at the zone-boundary point k = (0, 0, 0.5). Here k is in the reciprocal axes of the conventional cell."]}, "run_times": {"relaxation_and_ground_state": ["The learned potential PET-OMat, first guess at the structure, which DFT may not use (12 atoms): 11 s on 4 vCPUs (AMD EPYC).", "r²SCAN+U single point, 12 runs (12 atoms): from 14 s (32 k-points, spin-polarised, light settings) to 77 s (256 k-points, spin-polarised) on 4 vCPUs (Intel Xeon), summing to 7.5 min.", "r²SCAN+U single point, 6 runs (24 atoms, spin-polarised): from 14 s (75 k-points, light settings) to 31 s (128 k-points) on 16 vCPUs (Intel Xeon), summing to 2.2 min.", "r²SCAN+U search for the lowest filling of the orbitals, 3 runs (12 atoms, spin-polarised, light settings): from 9 s to 43 s (both of those: 32 k-points) on 4 vCPUs (Intel Xeon), summing to 88 s.", "r²SCAN+U relaxation, 2 runs (12 atoms, spin-polarised, 9 steps): 60 s (108 k-points) and 72 s (144 k-points) on 16 vCPUs (Intel Xeon).", "r²SCAN+U single point with band energies, 2 runs (12 atoms, 256 k-points, spin-polarised): 16 s (bands at 30 k-points) and 22 s (bands at 160 k-points) on 16 vCPUs (Intel Xeon).", "Together these used 2.0 vCPU-hours."]}}